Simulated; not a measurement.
{"formula": "SrFe2Al10", "space_group": "Cmcm", "property": "relaxed structure and formation energy", "method": {"name": "r²SCAN", "program": "dft", "known_error": "On magnetic metals in our tests, it missed measured formation enthalpies by 0.08 eV per atom and volumes by 2% on average. Its competing phases and elements may have used any of our builds. Put on one zero, their energies agreed within 0.13 meV per atom in nine of ten, but about one magnetic run in fifty ended in another state."}, "notes": ["A learned potential took the relaxation's first steps, and DFT finished it. No distortion of lower symmetry was looked for, except any that an order of spins or orbitals brings, so the crystal may be unstable against one.", "The hull is built from a list of measured and predicted phases of these elements, in the same method. Most of those were relaxed by a learned potential and then loosely by DFT, which in a few left the potential's cell as it was.", "In our tests the cohesive energies of 22 transition metals missed by 0.4 eV per atom on average, and a compound carries its elements' errors in proportion.", "The states at the Fermi level are averaged over about 0.1 eV.", "A label such as Al1 counts that element's sites, in the structure's order.", "Our list of phases has no other structure of this formula, so none was compared.", "r²SCAN puts the magnetic metals Cr, Fe and Co too low in energy beside many of their compounds, so one that has been made can seem unstable, most of all where that element is among its competing phases. In our tests, the formation energies of CoSb, Co₂P, Zr₂Co, HfCo₂, FeGe, FeSi and Cr₃Si lay about 0.1 to 0.2 eV per atom above measured ones, but those of Pt's alloys with Cr or Fe (CrPt₃, FePt, FePt₃ and Fe₃Pt) lay about as far below.", "r²SCAN can give a metal moments that are too large, or that the real one lacks, and can choose the wrong order."], "values": {"formation_energy_eV_per_atom": -0.206, "energy_above_hull_meV_per_atom": 33, "cohesive_energy_eV_per_atom": 3.82, "band_gap_eV": 0.0, "states_at_fermi_level_per_eV_per_atom": 0.31, "unenhanced_sommerfeld_coefficient_mJ_per_K2_per_mol_of_atoms": 0.73, "density_g_per_cm3": 3.71, "volume_Å3_per_atom": 16.14, "magnetic_order": "antiferromagnetic", "kind_of_order_is_decided_in_this_method": true, "net_moment_μB_per_formula_unit": 0.0, "dimensions_of_bonding": 3, "is_polar": false, "nearest_neighbours_Å": {"Fe–Al": 2.54, "Al–Al": 2.57, "Sr–Al": 3.17}, "neighbours": {"Sr": "16 Al at 3.17 to 3.59 Å and 4 Fe at 3.48 Å", "Fe": "10 Al at 2.54 to 2.77 Å and 2 Sr at 3.48 Å [icosahedron]", "Al1": "2 Fe at 2.56 Å, 8 Al at 2.71 to 2.87 Å and 2 Sr at 3.32 Å [distorted icosahedron]", "Al2 and Al5": "2 Fe at 2.54 to 2.57 Å, 8 Al at 2.57 to 2.87 Å and 2 Sr at 3.23 to 3.59 Å [distorted icosahedron]", "Al3": "8 Al at 2.57 to 3.09 Å, 2 Fe at 2.66 Å and 1 Sr at 3.20 Å", "Al4": "9 Al at 2.63 to 3.09 Å, 2 Fe at 2.77 Å and 1 Sr at 3.17 Å"}, "lowest_mixture_of_other_formulas": [{"formula": "Fe4Al13", "space_group": "C2/m", "share_of_atoms": 0.436, "formation_energy_eV_per_atom": -0.221, "structure_is_from": "the Materials Project"}, {"formula": "SrFe2Al9", "space_group": "P6/mmm", "share_of_atoms": 0.308, "formation_energy_eV_per_atom": -0.248, "structure_is_by_analogy": true}, {"formula": "SrAl4", "space_group": "I4/mmm", "share_of_atoms": 0.256, "formation_energy_eV_per_atom": -0.26, "structure_is_from": "the Materials Project"}], "energy_above_that_mixture_meV_per_atom": 33}, "structure": {"cell": {"a": 9.022, "b": 10.223, "c": 9.099}, "sites": [["Sr", "4c", 0, 0.1179, 0.25], ["Fe", "8d", 0.25, 0.25, 0], ["Al", "8e", 0.2319, 0, 0], ["Al", "8f", 0, 0.1699, 0.6], ["Al", "8f", 0, 0.3794, 0.0561], ["Al", "8g", 0.1489, 0.6236, 0.25], ["Al", "8g", 0.2321, 0.3588, 0.25]], "relaxed_in": "r²SCAN", "before_relaxation": {"source": "a calculated one from the Alexandria database", "space_group": "Cmcm", "cell": {"a": 9.018, "b": 10.237, "c": 9.102}, "sites": [["Sr", "4c", 0, 0.1193, 0.25], ["Fe", "8d", 0.25, 0.25, 0], ["Al", "8e", 0.2292, 0, 0], ["Al", "8f", 0, 0.1627, 0.5975], ["Al", "8f", 0, 0.3758, 0.0474], ["Al", "8g", 0.1509, 0.6267, 0.25], ["Al", "8g", 0.2292, 0.3594, 0.25]]}}, "notes_on_the_results": {"notes": ["The formation energy is relative to fcc Sr (ferromagnetic in r²SCAN, unlike the real metal; the moments lower that metal by about 8 meV per Sr atom), ferromagnetic bcc Fe and fcc Al."]}, "run_times": {"relaxation_and_ground_state": ["The learned potential PET-OMat, first guess at the structure, which DFT may not use (26 atoms): 13 s on 4 vCPUs (AMD EPYC).", "r²SCAN single point (26 atoms, 32 k-points, spin-polarised): 30 s on 4 vCPUs (AMD EPYC).", "r²SCAN single point, 24 runs: from 7 s (26 atoms, 96 k-points, light settings) to 46 s (26 atoms, 240 k-points, spin-polarised) on 16 vCPUs, summing to 8.8 min.", "r²SCAN relaxation, 3 runs (26 atoms, spin-polarised): from 25 s (108 k-points, 5 steps) to 45 s (96 k-points, 7 steps) on 16 vCPUs (AMD EPYC), summing to 1.8 min.", "r²SCAN single point with band energies (26 atoms, 240 k-points, bands at 161 k-points, spin-polarised): 74 s on 16 vCPUs (AMD EPYC).", "Together these used 3.2 vCPU-hours."]}}